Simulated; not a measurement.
{"formula": "CsAgB2Br8", "space_group": "P-3", "property": "orbital make-up of the electronic states", "method": {"name": "r²SCAN+rVV10, with Löwdin's projections of the states", "program": "our DFT code", "known_error": "In our tests on 61 crystals, our DFT code and VASP agreed within 0.05 eV on a centre and 1 point on a share nine times in ten, but another choice of orbitals often changes a share by 10 to 60% of itself, and typically moves a centre by 0.1 eV, or by 0.3 for an early metal's d and 0.7 for a metal's p."}, "notes": ["Our DFT code projects the states on free atoms' orbitals, made orthogonal by Löwdin's method, and our own script averages over energy, so counts and shares are approximate.", "A shell's centre is the mean energy of the middle 80% of its filled states, over all its element's atoms, and its marks are the means around their 10% and 90% points. Its count includes its share of the bonds, so a formally empty shell has one too.", "Energies are from the valence-band top, and states are counted down to −12 eV, or −17 for Cs 5p, B 2p and Br 4p. A shell may have gaps between its marks, so its centre is a mean and needn't be a level. Weight in a distant band can pull a mark far out, and the centre too.", "The shares of the highest filled and the lowest empty state are means over any states that are degenerate with them. Those within 0.3 eV can differ, since a flatter band nearby can outweigh that state.", "The empty d shell of Cs isn't projected on, so the other atoms' shares take in part of that weight.", "These states are calculated without spin–orbit coupling, which would split Br 4p and Cs 5p.", "The remaining notes are on the crystal's structure and ground state.", "r²SCAN+rVV10 puts Cu's and Ag's filled d levels too high, so such a compound's gap is typically 1 to 2 eV too narrow, and can close."], "caution": "Some of these results are doubtful; see the notes after them.", "structure": {"cell": {"a": 6.418, "c": 9.384}, "sites": [["Cs", "1a", 0, 0, 0], ["Ag", "1b", 0, 0, 0.5], ["B", "2d", "1/3", "2/3", 0.2497], ["Br", "2d", "1/3", "2/3", 0.0348], ["Br", "6g", 0.0255, 0.375, 0.3193]], "relaxed_in": "r²SCAN+rVV10", "starting_structure": "a calculated one from the Alexandria database"}, "values": {"filled_shells": {"Cs 5p": {"electrons_per_atom": 6.0, "centre_eV": -6.87, "lower_mark_eV": -7.0, "upper_mark_eV": -6.5}, "Ag 4d": {"electrons_per_atom": 9.9, "centre_eV": -2.03, "lower_mark_eV": -3.0, "upper_mark_eV": -0.5}, "B 2p": {"electrons_per_atom": 2.2, "centre_eV": null, "lower_mark_eV": null, "upper_mark_eV": -3.3}, "Br 4p": {"electrons_per_atom": 5.2, "centre_eV": -2.12, "lower_mark_eV": -5.0, "upper_mark_eV": -0.6}}, "shares_within_0.3_eV_of_the_valence_band_top_percent": {"Br 4p": 71, "Ag 4d": 28, "the rest": 1}, "shares_within_0.3_eV_of_the_conduction_band_bottom_percent": {"Br 4p": 18, "B 2p": 4, "the rest": 78}, "shares_of_the_highest_filled_state_percent": {"Br 4p": 72, "Ag 4d": 27, "the rest": 1}, "shares_of_the_lowest_empty_state_percent": {"Br 4p": 16, "the rest": 84}}, "ground_state": {"method": "r²SCAN+rVV10", "program": "our DFT code", "energy_above_hull_meV_per_atom": 10, "magnetic_order": "none"}, "notes_on_the_results": {"notes": ["Part of B 2p lies far down, among the s bands, which pull its lower mark down to −14.5 eV, and can pull its centre too, which comes out at −6.78 eV, so neither is given as a value.", "The highest energy at which Cs 5p holds most of the states is −6.64 eV, and the next band begins 1.95 eV above that.", "The rest of the states lies in shells that aren't named, such as most elements' outer s, or in no orbital, as between the atoms. At the conduction-band bottom it is so large that the named shells are a poor description. Most metals' empty p shells aren't projected on, so their neighbours' counts and shares take in part of that weight."]}, "run_times": {"this_property": ["Our DFT code, r²SCAN+rVV10 single point with density of states (12 atoms, 75 k-points, 600-point k-mesh for the density of states): 31 s on 16 vCPUs (Intel Xeon)."]}}